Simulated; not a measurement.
{"formula": "SrThBr6", "space_group": "Pmma", "property": "lattice thermal conductivity", "of": {"temperature_K": 300}, "method": {"name": "the phonons' Boltzmann equation with three-phonon, four-phonon and isotope scattering, and wave-like tunnelling between branches, on forces from r²SCAN+rVV10", "program": "The DFT code, phono3py 4.13 and FourPhonon 1.3, with our own scripts for the force constants", "known_error": "Our test against measurement left out runs that failed such a check."}, "notes": ["The crystal is taken as perfectly ordered, and any mixing of its elements on one kind of site, as in a solid solution, would usually lower the conductivity, and greatly if their masses differ widely.", "An element's sites are numbered in the order in which the structure lists them.", "Wavevectors q are in the reciprocal axes of the conventional cell.", "The vibrations are calculated without spin–orbit coupling, which can shift them with such heavy atoms.", "The remaining notes are on the crystal's structure and ground state.", "The gap of a halide in r²SCAN+rVV10 is typically 25 to 35% too narrow, by our tests.", "With spin–orbit coupling a gap in r²SCAN+rVV10 is usually too narrow, so it needn't be nearer the real one than the gap without."], "caution": "Some of these results are doubtful; see the notes after them.", "structure": {"cell": {"a": 9.215, "b": 4.387, "c": 11.785}, "sites": [["Sr", "2e", 0.25, 0, 0.2379], ["Th", "2f", 0.25, 0.5, 0.7657], ["Br", "2e", 0.25, 0, 0.592], ["Br", "2f", 0.25, 0.5, 0.0487], ["Br", "4i", 0.0672, 0, 0.8638], ["Br", "4j", 0.0491, 0.5, 0.3483]], "relaxed_in": "r²SCAN+rVV10", "starting_structure": "a calculated one from the Materials Project"}, "values": {"conductivity_W_per_m_K": null}, "ground_state": {"method": "r²SCAN+rVV10", "program": "dft", "energy_above_hull_meV_per_atom": 32, "magnetic_order": "none"}, "notes_on_the_results": {"notes": ["The conductivity isn't settled, since much of the heat would pass by tunnelling between modes, which this method overestimates in a crystal of weakly bound layers, chains or molecules.", "The solution itself came to 0.82 W/(m K), as a mean over directions. That and the figures below may be far off, and count as no values. The force constants were fitted to the forces in 86 randomly displaced supercells, with Born charges found by perturbation theory with r²SCAN.", "By direction, the solution came to 1.10 W/(m K) along a, 1.01 along b and 0.34 along c. The lowest isn't settled, since much of it is tunnelling between modes, which this method overestimates across weakly bound layers or chains.", "The heat capacity is 1.36 MJ/(m³ K). In displacements as large as classical thermal motion's, the cubic forces are 18% of the harmonic ones. The strongest bonds set that figure, which says little of a loosely held atom. Over all the modes, most of which carry little heat, the phonons' widths are on average 6.3% of their frequencies. Four-phonon collisions make 10% of the scattering of those that carry the heat.", "Half of the heat is carried by phonons below 24 cm⁻¹, and nine tenths below 104, in a spectrum that reaches 188. Half is carried by free paths of over 19 nm, in modes that hold 0.61% of the heat capacity. Half is carried by phonons that are faster than 1.6 km/s, and half by those that live longer than 11 ps. These medians follow whichever modes still carry the heat, so more scattering can raise them.", "By frequency, in steps of 20 cm⁻¹ from zero, the shares of the heat are 43, 28, 6, 6, 6, 5 and 3%, with 3% above 140. By branch, counted from the lowest at each wavevector, the first 6 carry 22, 24, 22, 3, 2 and 2%, and the other 42 together 24%.", "These are the 8 modes with the largest shares of the heat on this mesh of 455 wavevectors, each with its number of equivalent wavevectors, its frequency, speed and lifetime, and their joint share: branch 3 at q = (1/7, 0, 1/5), ×4, 20 cm⁻¹, 2.9 km/s, 23 ps, 3.9%; branch 3 at q = (1/7, 0, 0), ×2, 18 cm⁻¹, 3.4 km/s, 26 ps, 3.1%; branch 2 at q = (1/7, 1/13, 1/5), ×8, 17 cm⁻¹, 1.7 km/s, 23 ps, 2.4%; branch 1 at q = (1/7, 1/13, 0), ×4, 11 cm⁻¹, 1.7 km/s, 41 ps, 2.4%; branch 3 at q = (0, 1/13, 1/5), ×4, 22 cm⁻¹, 2.4 km/s, 19 ps, 2.3%; branch 3 at q = (0, 1/13, 0), ×2, 19 cm⁻¹, 3.1 km/s, 19 ps, 2.2%; branch 3 at q = (1/7, 1/13, 1/5), ×8, 27 cm⁻¹, 2.7 km/s, 8.5 ps, 2.1%; branch 2 at q = (0, 0, 1/5), ×2, 7 cm⁻¹, 1.1 km/s, 140 ps, 2.1%. The modes nearest Γ also stand for the longer waves that the mesh misses, so their shares, and those of the lowest frequencies, depend on the mesh.", "It would be 10% higher without four-phonon scattering, the same with one isotope of each element, and the same by relaxation times. Tunnelling between modes gives 24% of it, or 0.20 W/(m K), which is left out of the shares of the heat above. Our own correction for the longest sound waves, which phono3py's mesh samples poorly, gives 11% of the conductivity. In grains of 100 nm, whose walls scatter every phonon, it is 0.67 W/(m K), or 82% as much. That includes 0.20 W/(m K) of tunnelling, which was calculated again with the walls' scattering added to the modes' widths. Of the heat in those grains, tunnelling aside, half is carried below 27 cm⁻¹ and nine tenths below 113, and the lowest three branches carry 60%. Tunnelling isn't calculated again for the mean values without four-phonon scattering and with one isotope of each element, but is held at 0.20 W/(m K).", "By the fitted force constants, the lowest optical mode at Γ is 31 cm⁻¹, moving the atoms mostly along a, with 55% of its kinetic energy on Br (25% on Br4 and 16% on Br3), 32% on Th and 13% on Sr; and the lowest mode of the waves that double the cell, at q = (0, 0, 1/2), is 11 cm⁻¹, moving the atoms mostly along a, with 59% of its kinetic energy on Br (21% on Br3 and 19% on Br4), 30% on Th and 11% on Sr. Under 40 cm⁻¹ the fit can be off by tens of cm⁻¹, and can hide a weak instability. A mode can be low because its atoms are heavy, so these shares needn't show which atom is held most loosely.", "At 300 K its phonons are strongly damped. Heat then also shifts their frequencies, which is left out, and can change the value by a third or more.", "A separate calculation of its harmonic spectrum, by frozen waves, found no imaginary mode at its own wavevectors."]}, "run_times": {"this_property": ["Drawing of randomly displaced supercells: 2 s on 4 vCPUs (AMD EPYC).", "r²SCAN+rVV10 single point, 78 runs: from 9 s (80 atoms, 1 k-point) to 27 s (80 atoms, 6 k-points) on 16 vCPUs, summing to 17 min.", "r²SCAN+rVV10 single point, 12 runs: from 20 s to 25 s (both of those: 48 atoms, 2 k-points) on 4 vCPUs (AMD EPYC), summing to 4.4 min.", "r²SCAN DFPT permittivity and Born charges with their ground state (16 atoms, 36 k-points, further k-points of its own for the field's response): 12 s on 16 vCPUs (AMD EPYC).", "phono3py and FourPhonon, phonon Boltzmann transport with three-phonon scattering and randomly sampled four-phonon processes, after a fit of force constants to given forces (16 atoms, 455 three-phonon q-points): 3.5 min on 16 vCPUs (AMD EPYC).", "Together these used 5.8 vCPU-hours."]}}